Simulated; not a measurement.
{"formula": "Fe3Pd", "space_group": "P4/mmm", "property": "magnetic moments under pressure", "method": {"name": "r²SCAN, from cells of slightly less and more volume with the shape and atoms relaxed, at 0 K", "program": "dft", "known_error": "In our tests of r²SCAN on three strongly magnetic metals, the net moment's fall with pressure was within 12% of the measured one in two of them, but three times too small in YFe₂, and in 29 crystals whose d ln m/d ln V was 1 or more, another meta-GGA found no magnetic order in half, and typically differed by a factor of two in the rest."}, "notes": ["The remaining notes are on the crystal's structure and ground state.", "r²SCAN puts the magnetic metals Cr, Fe and Co too low in energy beside many of their compounds, so one that has been made can seem unstable, most of all where that element is among its competing phases.", "r²SCAN can give a metal moments that are too large, or that the real one lacks, and can choose the wrong order."], "caution": "Some of these results are doubtful; see the notes after them.", "values": {"log_moment_slope_with_log_volume": 0.39, "hydrostatic_bulk_modulus_GPa": 175}, "structure": {"cell": {"a": 2.921, "c": 6.006}, "sites": [["Fe", "1a", 0, 0, 0], ["Fe", "2h", 0.5, 0.5, 0.2288], ["Pd", "1b", 0, 0, 0.5]], "relaxed_in": "r²SCAN", "starting_structure": "a calculated one from the Alexandria database"}, "ground_state": {"method": "r²SCAN", "program": "dft", "energy_above_hull_meV_per_atom": 22, "magnetic_order": "ferromagnetic"}, "notes_on_the_results": {"notes": ["With 2% less and more volume (steps of 0.02 in ln V), and the shape and atoms relaxed, in the same magnetic order, the pressure changes by +3.68 and −3.34 GPa, which is a bulk modulus of 175 GPa. Each 1% of volume changes a by 0.37% and c by 0.25%.", "The integral of the spin density's size, which is 2.48 μB per atom, changes by −0.77% when squeezed and by +0.78% when stretched, so d ln m/d ln V is 0.39. The net moment changes by −0.053 and +0.054 μB per formula unit.", "In this method a strain lowers the structure's energy, so it is mechanically unstable, and these results are for it with its symmetry kept.", "The remaining notes are on the crystal's structure and ground state.", "The crystal's relaxation moved far from the starting structure.", "The crystal's relaxation began in space group Cmmm with 4 atoms in the primitive cell, and ended within 0.03 Å of the higher symmetry of space group P4/mmm.", "The crystal lies 22 meV per atom above another structure of this formula, one from our own calculations in space group P4/nmm."]}, "run_times": {"this_property": ["r²SCAN relaxation in a fixed cell, 8 runs (4 atoms, 4,032 k-points, spin-polarised): from 22 s (2 steps) to 35 s (3 steps) on 16 vCPUs (AMD EPYC), summing to 3.6 min."]}}